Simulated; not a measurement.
{"formula": "YAl3N4", "space_group": "Cm", "property": "a dopant's or impurity's charge states, levels and formation energy", "of": {"defect": "As on N's site", "site": ["N", "2a", 0.3036, 0, 0.2896]}, "series": ["Guests on N's site in YAl3N4 (Cm)", "As on N's site in different crystals"], "results": {"r²SCAN": {"method": {"name": "r²SCAN supercell at one k-point, searched from several starting structures in PBEsol, corrected for its size, and set against HSE06's band edges, with the energies of the states that are stable or nearly so from a larger supercell of 144 atoms", "program": "VASP 6.6.1 for the supercells and the alignment of the band edges, and our DFT code for the host's permittivities, gap in HSE06 and competing phases, with our own scripts for the search, the relaxations and the size correction", "known_error": "As it's run here, against 16 measured levels of s and p elements on a site (12 in Si or Ge), this method was 0.09 eV off on average, or 7% of the gap (34% at worst), where guessing mid-gap is 31% off. That passed our mark. It gave no value for 2 more. The tests of the method as it's run here weren't blind: the calculation, and our rules for which values count, were refined after results on those cases had been seen, though nothing was fitted to them. Formation energies were checked only for 8 interstitial 3d metals in Si, and were 0.43 eV (16%) from measured ones on average, and mostly too low.", "formation_energies": "They are VASP's, all lowered by 0.13 eV, which is our DFT code's difference from it on single points at a charge of 0, each with its own elements. That is because VASP's PAW files here are lighter."}, "values": {"host_band_gap_in_HSE06_eV": 3.71, "stable_charges": [3, 2, 1, 0], "transition_levels": [{"charges": "+3/+2", "above_valence_band_eV": 0.57, "below_conduction_band_eV": 3.14}, {"charges": "+2/+1", "above_valence_band_eV": 0.79, "below_conduction_band_eV": 2.92}, {"charges": "+1/0", "above_valence_band_eV": 0.93, "below_conduction_band_eV": 2.78}], "formation_energy_with_fermi_level_at_valence_band_top_eV": {"+4": -1.16, "+3": -1.25, "+2": -0.68, "+1": 0.11, "0": 1.04, "-1": 5.25}, "formation_energy_with_fermi_level_in_mid_gap_eV": 1.04, "growth_for_these_energies": {"favours_the_defect": "most", "chemical_potentials_from_elements_at_0_K_eV": {"As": -0.75, "N": -1.03}, "in_equilibrium_with": ["the phases into which the crystal would decompose, in its place", "solid YAs from the Materials Project", "solid YN from the Materials Project"]}, "unpaired_electrons": {"+3": 1, "+2": 0, "+1": 1, "0": 0}, "capture_of_a_carrier": {"charge_before": 1, "captures": "electron", "zero_phonon_line_eV": 2.78, "relaxation_energy_eV": 0.51, "mean_phonon_energy_meV": 64, "huang_rhys_factor": 8.0, "classical_barrier_to_nonradiative_capture_eV": 2.52, "emission_peak_if_radiative_eV": 2.27, "emission_width_at_300_K_eV": 0.46}, "further_charges_may_be_stable": true}, "bader_charges": {"method": "Bader's partition of r²SCAN's density in our DFT code, on VASP's structures and spins, in units of e. They are usually much smaller than formal charges.", "by_the_cell's_charge": {"+3": {"guest": -0.64, "atom_that_it_replaces": -2.46, "nearest_neighbours": [{"element": "N", "count": 1, "mean_charge": -1.78, "in_the_perfect_crystal": -2.17}]}, "+2": {"guest": -1.1, "atom_that_it_replaces": -2.46, "nearest_neighbours": [{"element": "N", "count": 1, "mean_charge": -1.86, "in_the_perfect_crystal": -2.17}]}, "+1": {"guest": -1.8, "atom_that_it_replaces": -2.46, "nearest_neighbours": [{"element": "Y", "count": 2, "mean_charge": 1.97, "in_the_perfect_crystal": 1.93}, {"element": "Al", "count": 4, "mean_charge": 2.44, "in_the_perfect_crystal": 2.48}]}, "0": {"guest": -2.22, "atom_that_it_replaces": -2.46, "nearest_neighbours": [{"element": "Y", "count": 1, "mean_charge": 1.95, "in_the_perfect_crystal": 1.93}, {"element": "Al", "count": 4, "mean_charge": 2.43, "in_the_perfect_crystal": 2.48}]}}}, "second_code": {"method": "Our DFT code repeated the stable states in r²SCAN as single points on VASP's structures and spins, with its own PAW files and its own energies of the elements. It then searched each for a lower electronic state, with the spin free and the atoms held. The structures, the band edges, any change in a larger supercell and any hydrogen-like estimate are taken from the first calculation, so those aren't checked.", "levels_above_valence_band": {"(+3/+2)": {"VASP_eV": 0.57, "dft_eV": 0.59, "difference_as_percent_of_the_gap": 0.5}, "(+2/+1)": {"VASP_eV": 0.79, "dft_eV": 0.79, "difference_as_percent_of_the_gap": 0.1}, "(+1/0)": {"VASP_eV": 0.93, "dft_eV": 0.94, "difference_as_percent_of_the_gap": 0.0}}, "formation_energy_from_the_elements_in_mid_gap": {"VASP_eV": 1.46, "dft_eV": 1.33, "difference_as_percent": -9.2}, "search_by_charge": {"+3": "It found no state more than 0.05 eV lower.", "+2": "It found no state more than 0.05 eV lower.", "+1": "It found no state more than 0.05 eV lower.", "0": "It found no state more than 0.05 eV lower."}}, "g0w0": {"method": "Our DFT code ran G₀W₀ from r²SCAN, without spin–orbit coupling, on the host's own cell, with a k-mesh of 4×3×4, and on the defect's closed shells, with the supercell's 72 sites and one k-point. A closed shell's quasiparticle gives the level with the atoms held, and our own code corrects that for the cell's size, taking its charge as a point. VASP's energy of the relaxation that follows is added where an electron leaves, and subtracted where one arrives. A level that takes several electrons at once is the mean of its steps. These levels weren't converged in the cell's size or checked against measurements, and a d or f level can depend strongly on the functional from which G₀W₀ starts.", "host's_gap_eV": 4.09, "levels": {"(+3/+2)": {"r²SCAN's_level_as_percent_of_HSE06's_gap": 15, "G₀W₀'s_level_above_its_valence_band_eV": 0.39, "as_percent_of_its_gap": 10, "steps": [{"from_charge": 2, "to_charge": 3, "G₀W₀'s_level_with_the_atoms_held_eV": -0.25, "r²SCAN's_relaxation_energy_eV": 0.5, "change_in_a_larger_supercell_eV": 0.14}]}, "(+2/+1)": {"r²SCAN's_level_as_percent_of_HSE06's_gap": 21, "G₀W₀'s_level_above_its_valence_band_eV": 0.92, "as_percent_of_its_gap": 23, "steps": [{"from_charge": 2, "to_charge": 1, "G₀W₀'s_level_with_the_atoms_held_eV": 2.97, "r²SCAN's_relaxation_energy_eV": 2.39, "change_in_a_larger_supercell_eV": 0.35}]}, "(+1/0)": {"r²SCAN's_level_as_percent_of_HSE06's_gap": 25, "G₀W₀'s_level_above_its_valence_band_eV": 0.71, "as_percent_of_its_gap": 17, "steps": [{"from_charge": 0, "to_charge": 1, "G₀W₀'s_level_with_the_atoms_held_eV": 0.19, "r²SCAN's_relaxation_energy_eV": 0.38, "change_in_a_larger_supercell_eV": 0.14}]}}}}, "HSE06": {"method": {"name": "HSE06 supercell at one k-point, with the atoms relaxed from where r²SCAN left them after a search in PBEsol, and corrected for its size, with r²SCAN's changes of energy in a larger supercell of 144 atoms", "program": "Our DFT code, after the semilocal runs in VASP 6.6.1, with our own scripts for the search, the relaxations and the size correction", "known_error": "As it's run here, against 18 measured levels of s and p elements on a site (13 in Si or Ge), this method was 0.08 eV off on average, or 9% of the gap (36% at worst), and mostly too high, where guessing mid-gap is 32% off. That passed our mark. The tests of the method as it's run here weren't blind: the calculation, and our rules for which values count, were refined after results on those cases had been seen, though nothing was fitted to them."}, "values": {"host_band_gap_eV": 3.73, "stable_charges": [4, 3, 2, 0], "further_charges_may_be_stable": true, "transition_levels": [{"charges": "+4/+3", "above_valence_band_eV": 0.07, "below_conduction_band_eV": 3.66}, {"charges": "+3/+2", "above_valence_band_eV": 0.43, "below_conduction_band_eV": 3.3}, {"charges": "+2/0", "above_valence_band_eV": 0.84, "below_conduction_band_eV": 2.89}]}}, "DD-RSH-CAM": {"method": {"name": "DD-RSH-CAM supercell at one k-point, with the atoms relaxed from where r²SCAN left them after a search in PBEsol, and corrected for its size, with r²SCAN's changes of energy in a larger supercell of 144 atoms", "program": "Our DFT code, after the semilocal runs in VASP 6.6.1, with our own scripts for the search, the relaxations and the size correction", "known_error": "As it's run here, against 16 measured levels of s and p elements on a site (13 in Si or Ge), this method was 0.10 eV off on average, or 10% of the gap (42% at worst), and mostly too high, where guessing mid-gap is 31% off. That passed our mark. It gave no value for 2 more. The tests of the method as it's run here weren't blind: the calculation, and our rules for which values count, were refined after results on those cases had been seen, though nothing was fitted to them."}, "values": {"host_band_gap_eV": 4.26, "stable_charges": [4, 3, 2, 0], "further_charges_may_be_stable": true, "transition_levels": [{"charges": "+4/+3", "above_valence_band_eV": 0.49, "below_conduction_band_eV": 3.77}, {"charges": "+3/+2", "above_valence_band_eV": 0.87, "below_conduction_band_eV": 3.39}, {"charges": "+2/0", "above_valence_band_eV": 1.22, "below_conduction_band_eV": 3.04}]}}}, "formation_energy_from_the_elements_in_mid_gap": {"about": "The guest comes from its element at 0 K, and any atom that it replaces returns to its own, so no compound limits their chemical potentials. The Fermi level is in the middle of HSE06's gap, and each method has its own lowest charge there. The elements have r²SCAN's structures and magnetic orders in each method, but for weak moments and moves worth under 0.05 eV, and any change that r²SCAN found in a larger supercell is added in each. Unless it's noted otherwise, the r²SCAN and rev-vdW-DF2 values are VASP's, shifted by our DFT code's difference from it on single points in r²SCAN. The HSE06 value comes from the same code and supercells as its levels, with no dispersion forces. The rev-vdW-DF2 value comes from single points in VASP on r²SCAN's structures and spins, at each charge within 0.5 eV of the lowest in r²SCAN. HSE06's and rev-vdW-DF2's formation energies haven't been checked against measurements.", "r²SCAN": {"program": "VASP, shifted towards our DFT code", "charge": 0, "energy_eV": 1.33}, "HSE06": {"program": "our DFT code", "charge": 0, "energy_eV": 0.96, "by_charge_with_fermi_level_at_valence_band_top_eV": {"+4": -1.21, "+3": -1.15, "+2": -0.71, "0": 0.96}}, "rev-vdW-DF2": {"program": "VASP, shifted towards our DFT code", "charge": 0, "energy_eV": 1.86}, "agreement": {"on_the_sign": "they agree", "spread_eV": 0.9, "spread_as_percent_of_the_mean_size": 65}}, "explaining_quantities": {"about": "These are for the first supercell, and the charges that came out stable, except those whose energy is only an estimate. Each functional relaxes from the last one's structure, and stops once it's predicted to gain under 8 meV more (16 in r²SCAN, after its first step), so distances may be a few hundredths of an Å off its own minimum, or still the last one's. One k-point can split bonds that should be equal, by as much as 6% for a soft centre in a narrow gap, and so a splitting of that size doesn't show a real distortion. A guest's move off its site may be false too. Orbitals are Kohn–Sham ones at the supercell's one k-point, which misses the band edges, and count from that functional's own valence-band top with no correction for the cell's charge, so they aren't transition levels. The nearest atoms needn't all be bonded.", "host_band_edges_on_r²SCAN's_structure_with_the_mean_potentials_aligned": {"r²SCAN": {"valence_band_top_eV": 0.0, "conduction_band_bottom_eV": 2.99}, "HSE06": {"valence_band_top_eV": -0.67, "conduction_band_bottom_eV": 3.04}}, "host_static_permittivity_in_r²SCAN_principal_values": [9.7, 9.8, 11.6], "r²SCAN": {"moments_and_shares": "within VASP's atomic spheres", "nearest_atoms_of_the_replaced_atom_Å": {"Al": [2.0, 2.0, 2.02, 2.06]}, "by_charge": {"+3": {"nearest_atoms_Å": {"Al": [2.52, 2.52]}, "guest_off_its_site_Å": 0.21, "largest_move_of_a_host_atom_Å": 1.27, "the_cell's_moment_μB": 1, "moment_on_the_guest_μB": 0.2, "highest_filled_orbital": {"eV": 0.04, "percent_on_the_guest": 20}, "lowest_empty_orbital": {"eV": 0.78, "percent_on_the_guest": 32}}, "+2": {"nearest_atoms_Å": {"N": [1.91], "Al": [2.4, 2.4]}, "guest_off_its_site_Å": 0.14, "largest_move_of_a_host_atom_Å": 1.23, "the_cell's_moment_μB": 0, "highest_filled_orbital": {"eV": 0.42, "percent_on_the_guest": 24}, "lowest_empty_orbital": {"eV": 2.5, "percent_on_the_guest": 12}}, "+1": {"nearest_atoms_Å": {"Al": [2.46, 2.47, 2.54, 2.74]}, "guest_off_its_site_Å": 0.23, "largest_move_of_a_host_atom_Å": 1.04, "the_cell's_moment_μB": 1, "moment_on_the_guest_μB": 0.22, "highest_filled_orbital": {"eV": 0.02, "percent_on_the_guest": 16}, "lowest_empty_orbital": {"eV": 0.45, "percent_on_the_guest": 33}}, "0": {"nearest_atoms_Å": {"Al": [2.4, 2.4, 2.46, 2.63]}, "guest_off_its_site_Å": 0.16, "largest_move_of_a_host_atom_Å": 1.05, "the_cell's_moment_μB": 0, "highest_filled_orbital": {"eV": 0.15, "percent_on_the_guest": 20}, "lowest_empty_orbital": {"eV": 3.76, "percent_on_the_guest": 1}}}}, "HSE06": {"moments_and_shares": "Hirshfeld's and Voronoi's, in our DFT code", "nearest_atoms_of_the_replaced_atom_Å": {"Al": [2.0, 2.0, 2.03, 2.07]}, "by_charge": {"+4": {"nearest_atoms_Å": {"N": [2.0, 2.0], "Al": [2.56], "Y": [2.91]}, "guest_off_its_site_Å": 1.26, "largest_move_of_a_host_atom_Å": 1.57, "the_cell's_moment_μB": 0, "highest_filled_orbital": {"eV": 0.75, "percent_on_the_guest": 37}, "lowest_empty_orbital": {"eV": 3.56, "percent_on_the_guest": 24}}, "+3": {"nearest_atoms_Å": {"Al": [2.47, 2.56, 2.56]}, "guest_off_its_site_Å": 0.24, "largest_move_of_a_host_atom_Å": 1.24, "the_cell's_moment_μB": 1, "moment_on_the_guest_μB": 0.38, "highest_filled_orbital": {"eV": 0.23, "percent_on_the_guest": 28}, "lowest_empty_orbital": {"eV": 1.7, "percent_on_the_guest": 36}}, "+2": {"nearest_atoms_Å": {"N": [1.89], "Al": [2.42, 2.42, 2.47]}, "guest_off_its_site_Å": 0.15, "largest_move_of_a_host_atom_Å": 1.23, "the_cell's_moment_μB": 0, "highest_filled_orbital": {"eV": 0.62, "percent_on_the_guest": 30}, "lowest_empty_orbital": {"eV": 3.37, "percent_on_the_guest": 9}}, "0": {"nearest_atoms_Å": {"Al": [2.42, 2.42, 2.48, 2.63]}, "guest_off_its_site_Å": 0.18, "largest_move_of_a_host_atom_Å": 1.04, "the_cell's_moment_μB": 0, "highest_filled_orbital": {"eV": 0.33, "percent_on_the_guest": 31}, "lowest_empty_orbital": {"eV": 4.53, "percent_on_the_guest": 1}}}}, "DD-RSH-CAM": {"moments_and_shares": "Hirshfeld's and Voronoi's, in our DFT code", "nearest_atoms_of_the_replaced_atom_Å": {"Al": [2.0, 2.0, 2.03, 2.07]}, "by_charge": {"+4": {"nearest_atoms_Å": {"N": [2.0, 2.0], "Al": [2.56], "Y": [2.91]}, "guest_off_its_site_Å": 1.26, "largest_move_of_a_host_atom_Å": 1.58, "the_cell's_moment_μB": 0, "highest_filled_orbital": {"eV": 0.88, "percent_on_the_guest": 39}, "lowest_empty_orbital": {"eV": 4.25, "percent_on_the_guest": 22}}, "+3": {"nearest_atoms_Å": {"Al": [2.48, 2.57, 2.57]}, "guest_off_its_site_Å": 0.25, "largest_move_of_a_host_atom_Å": 1.23, "the_cell's_moment_μB": 1, "moment_on_the_guest_μB": 0.39, "highest_filled_orbital": {"eV": 0.29, "percent_on_the_guest": 31}, "lowest_empty_orbital": {"eV": 2.43, "percent_on_the_guest": 37}}, "+2": {"nearest_atoms_Å": {"N": [1.89], "Al": [2.43, 2.43, 2.47]}, "guest_off_its_site_Å": 0.17, "largest_move_of_a_host_atom_Å": 1.22, "the_cell's_moment_μB": 0, "highest_filled_orbital": {"eV": 0.74, "percent_on_the_guest": 32}, "lowest_empty_orbital": {"eV": 4.09, "percent_on_the_guest": 9}}, "0": {"nearest_atoms_Å": {"Al": [2.43, 2.43, 2.49, 2.67]}, "guest_off_its_site_Å": 0.18, "largest_move_of_a_host_atom_Å": 1.06, "the_cell's_moment_μB": 0, "highest_filled_orbital": {"eV": 0.47, "percent_on_the_guest": 34}, "lowest_empty_orbital": {"eV": 5.17, "percent_on_the_guest": 1}}}}}, "structure": {"host": {"relaxed_in": "r²SCAN", "relaxed_by": "our DFT code", "cell": {"a": 11.845, "b": 3.271, "c": 5.736, "beta": 118.34}, "sites": [["Y", "2a", 0, 0, 0], ["Al", "2a", 0.2359, 0, 0.8852], ["Al", "2a", 0.4979, 0, 0.4855], ["Al", "2a", 0.7508, 0, 0.414], ["N", "2a", 0.053, 0, 0.6809], ["N", "2a", 0.3036, 0, 0.2896], ["N", "2a", 0.5731, 0, 0.2669], ["N", "2a", 0.7878, 0, 0.784]], "starting_structure": "an ordered model of a disordered alloy, made by putting other elements into a structure from the Materials Project or the Crystallography Open Database and relaxing it with the learned potential PET-OMat"}, "defect_in_r²SCAN": {"supercell_vectors_Å": [[0.0, -9.812, 0.0], [9.133, 0.0, 5.029], [-8.634, -4.906, 5.067]], "the_16_nearest_atoms_from_the_guest_by_charge_Å": {"+3": [["N", 1.82, 0.0, -0.08], ["Al", 0.06, 0.0, -2.45], ["Al", -1.31, -1.95, 0.92], ["Al", -1.31, 1.95, 0.92], ["Al", 2.35, 0.0, 1.67], ["N", 1.0, -1.66, -2.56], ["N", 1.0, 1.66, -2.56], ["Y", -2.99, 0.0, -1.25], ["N", -0.17, -3.3, 0.17], ["N", -0.16, 3.3, 0.17], ["N", -2.87, 1.66, 0.04], ["N", -2.88, -1.67, 0.04], ["N", 1.88, 1.71, 2.23], ["N", 1.88, -1.7, 2.24], ["Y", 2.83, 1.57, -1.31], ["Y", 2.84, -1.56, -1.32]], "+2": [["N", 1.9, 0.0, -0.19], ["Al", -1.22, -1.91, 0.78], ["Al", -1.22, 1.91, 0.78], ["Al", 0.1, 0.0, -2.45], ["Al", 2.39, 0.0, 1.56], ["Y", -2.91, 0.0, -1.32], ["N", 1.02, -1.66, -2.65], ["N", 1.02, 1.66, -2.65], ["N", -2.85, 1.67, -0.05], ["N", -2.85, -1.68, -0.05], ["N", -0.13, -3.34, 0.07], ["N", -0.13, 3.34, 0.08], ["N", 1.93, 1.71, 2.15], ["N", 1.93, -1.71, 2.15], ["Y", 2.85, 1.57, -1.39], ["Y", 2.85, -1.58, -1.4]], "+1": [["Al", -1.53, 1.8, 0.66], ["Al", 0.1, -0.11, -2.46], ["Al", -1.37, -1.99, 0.78], ["Al", 2.36, -0.12, 1.38], ["Y", -2.87, -0.13, -1.45], ["N", 0.91, 1.58, -2.69], ["N", -0.68, 3.21, -0.28], ["N", 2.01, 1.52, 2.16], ["N", 1.89, -1.8, 2.06], ["N", 0.95, -1.77, -2.69], ["N", 3.36, -0.11, -0.11], ["Y", 2.73, 1.49, -1.36], ["N", -0.22, -3.41, 0.06], ["N", -2.97, -1.76, -0.07], ["N", -1.88, 1.59, 2.49], ["N", -3.16, 1.56, -0.19]], "0": [["Al", -1.4, 1.86, 0.59], ["Al", -1.28, -1.9, 0.71], ["Al", 0.16, -0.05, -2.46], ["Al", 2.29, -0.08, 1.29], ["Y", -2.78, -0.07, -1.44], ["N", 1.95, -1.76, 2.04], ["N", 0.95, 1.65, -2.74], ["N", 2.08, 1.56, 2.13], ["N", 1.01, -1.71, -2.73], ["N", -0.18, -3.39, 0.03], ["N", -0.64, 3.31, -0.34], ["N", 3.39, -0.06, -0.13], ["N", -2.93, -1.72, -0.1], ["Y", 2.74, 1.55, -1.37], ["N", -1.81, 1.66, 2.44], ["N", -3.08, 1.63, -0.21]]}}}, "notes": {"on all the methods": ["Charges from +4 to −2 were calculated, in a supercell of 72 atoms whose images lie 9.8 Å apart. There, at one mean-value k-point, away from Γ, VASP relaxed 228 defect structures with PBEsol, and then, with r²SCAN, the best at each charge that the defect held. A relaxation stops, often at its first step in the second functional, once it is predicted to gain under 4 meV more in the first or 8 meV in the second (16 after its first step), and that gain is counted. One that runs out of steps may have up to 50 meV left. The size correction (after Kumagai and Oba) uses a static permittivity of 9.7 to 11.6 by axis. Of the structures in PBEsol, 56 began from random distortions on the reported site, at charges of +4, +3, +2, +1, 0 and −1, and eight of these came to no usable end. Where PBEsol left other forms near the best there, the lowest few were relaxed in r²SCAN too. Last, six in PBEsol began from the best structure of a nearby charge. That stage, with its finds carried to nearby charges, lowered the first supercell's own state by 0.38 eV at +4, 0.26 eV at +1, 0.31 eV at 0 and 0.13 eV at −1. Since the first supercell's size can decide between close structures, one more of them, at a charge of 0, was relaxed in r²SCAN in a larger one too. No clearly lower state came of that. Each of three sites of N had its own search through the charges. The numbers here are for the site N2, on which the defect costs least in r²SCAN, to within 0.1 eV, in mid-gap. Of the four sites that N has, only three were calculated.", "The levels on the other sites are only for information, and are from r²SCAN's energies in the first supercell, counted from HSE06's valence-band top. On N1 it costs 2.77 eV more in mid-gap, and has (+4/+2) at 0.43 eV; (+2/0) at 1.07 eV, though that isn't settled. On N3 it costs 4.00 eV more in mid-gap, and has (+6/+5) at 0.32 eV; (+5/+3) at 0.62 eV; (+3/+2) at 0.72 eV; (+2/0) at 2.42 eV. On N1 the levels aren't settled, since at a charge of +4 a rearrangement reached the far half of the cell. Started from the same rearrangement, the perfect supercell gains nothing that matters in PBEsol, so the rearrangement is the defect's own, and reaches too far for this cell. So a lower state on another site may have been missed.", "An electron that might trap itself beside it wasn't sought.", "Only the nearest neighbours are listed, so longer bonds may be left out.", "An element's sites are numbered in the order in which the structure lists them.", "Every value leaves out spin–orbit coupling, which in r²SCAN hardly changes the host's gap.", "The host was relaxed with its symmetry kept. On a coarser k-mesh that both codes took, VASP's gap with the supercell's PAW files differs from our DFT code's in HSE06 by −0.021 eV (−0.6%), and in DD-RSH-CAM by −0.032 eV (−0.8%).", "DD-RSH-CAM's share of exact exchange comes from the electronic permittivity in r²SCAN, and wasn't made self-consistent. Fitted to the screening in the random-phase approximation on r²SCAN's bands, its inverse range is 1.39 Å⁻¹.", "The search can still miss a lower structure. In 91 settled defects of a random sample, twelve further random starting structures at each charge that they held lowered the least energy at some Fermi level by over 0.1 eV in 11, in r²SCAN's first supercell. The median of those falls was 0.4 eV (17% of the gap), and the largest 1.9 eV. Counting unstable charges too, 27 of 424 states fell by over 0.1 eV. This record's values include no such further random structures.", "At a charge of +4, +1, 0 and −1, the stage with random starts replaced the search's earlier state, for a gain of under 0.5 eV. That earlier state may not have gone on to any larger supercell or hybrid, where it could be the lower. ", "To scale any error here, 0.1 eV is 2.7% of this crystal's gap in HSE06. The tests and other runs of ours that the methods' notes cite mostly used earlier builds of the programs."], "on r²SCAN": ["Aligned by the mean electrostatic potential, HSE06's valence-band top lies 0.67 eV below r²SCAN's, and its conduction-band bottom 0.05 eV above r²SCAN's, whose gap is 2.99 eV with the supercell's settings. Unless it is said below, a deep level stays put while those edges move, so its depth changes by that edge's shift.", "With r²SCAN, VASP also relaxed the states that are stable or nearly so in a larger supercell, of 144 atoms whose images lie 12.4 Å apart, and corrected them likewise. That changed their energies by −0.10 eV at +4, −0.32 eV at +3, −0.18 eV at +2, +0.16 eV at +1, +0.19 eV at +1 with the hole trapped and +0.31 eV at 0. The results include those changes, while the structures and the relaxation that follows a capture are the first cell's. Any other charge takes the change of the nearest one that was repeated without a trapped carrier. Counting from the valence-band top, the first cell alone gave (+4/+3) at 0.13 eV; (+3/+2) at 0.44 eV; (+2/+1) at 0.44 eV; (+1/0) at 0.79 eV. A still larger cell might move (+3/+2), (+2/+1), (+1/0) and the formation energy by up to as much again, either way.", "No negative state was found to be stable in the gap (though the crossing (0/−1) lies only 0.50 eV inside the conduction band).", "At a charge of 0, it has 4 Al at 2.40 to 2.63 Å and 1 Y at 3.13 Å, where N had 4 Al at 2.00 to 2.06 Å and 1 Y at 3.16 Å, and one Al atom has moved 1.0 Å away from the defect's site. At a charge of +1, with one unpaired electron and 56% of the atoms' spin on one As and one N, it has 4 Al at 2.46 to 2.74 Å and 2 Y at 3.22 to 3.39 Å, where N had 4 Al at 2.00 to 2.06 Å and 1 Y at 3.16 Å, and 2 Al atoms have moved 0.9 to 1.0 Å away from the defect's site. At a charge of +2, it has 1 N at 1.91 Å, where N had 4 Al at 2.00 to 2.06 Å (of which 4 Al are now 2.40 to 2.85 Å away), and one N atom has moved 1.2 Å towards the defect's site.", "At a charge of +4 it or the atoms near it can rearrange, but the best such structure that was found misses being stable by 0.09 eV where it comes nearest: it has 2 N at 2.02 Å, where N had 4 Al at 2.00 to 2.06 Å (of which 4 Al are now 2.57 to 3.25 Å away), and lies 1.2 Å off the site, and one Al atom has moved 1.6 Å away from the defect's site.", "These energies put the crystal 276 meV per atom above its competing phases of other formulas, so it is taken as level with them, which narrows the chemical potentials' range or fixes them.", "At a charge of +1 the defect can capture an electron from the conduction-band bottom, which frees 2.78 eV. The atoms then move, by 1.6 amu^½ Å in mass-weighted distance, and give 0.51 eV to phonons, so the emission peaks at 2.27 eV. Of that relaxation, 0.19 eV is the correction for the cell's size, mostly for the ions' polarisation beyond it. The motion and its forces are only those within the cell. By the forces that set off that motion, the phonons' mean energy is 64 meV, and so the Huang–Rhys factor is 8.0. That makes the band 0.43 eV wide at half its height in the cold, and 0.46 eV at 300 K. The two states' parabolas cross 2.5 eV up, which is the classical barrier to capture without light. Any error in HSE06's gap passes into these energies. Stiff modes rule the phonons' mean energy, so the Huang–Rhys factor is a lower bound. In our tests of an earlier version of this method in GaN, emission peaks were 0.15 to 0.9 eV too low, or 4 to 26% of its gap.", "With the Fermi level at the valence-band top, the formation energy is 9.56 eV at a charge of −2. By these runs that charge is never stable, and in a larger cell the defect may not keep it.", "N₂ is taken as no richer than at 1000 K and 1 bar, and all else is at 0 K. With the Fermi level less than 0.42 eV above the valence-band top its energy is below zero, so it would form until it had pushed the Fermi level back. No growth is in equilibrium with so unstable a crystal. ", "The size correction reaches 2.9 eV in the first supercell, so the energy at a charge of +4 and +3 is less sure. The level (+3/+2) lies inside r²SCAN's own valence band, and would leave the gap if it moved with that edge to HSE06's. The charges +2 and +1 are stable by 0.11 eV at most, which is within this method's error, so they may not all be stable. HSE06 often makes so wide a gap too narrow, by a few tenths of an eV or, in the widest, by over 2 eV, so levels may lie further from one edge or both than is given, and one just inside the true gap may be missed. The edges' error also passes into the formation energies of charged states, and of those with a shallow or localised carrier.", "The search was cut short on the side of more positive charges, so one that isn't counted may be stable near the valence band.", "The chemical potentials rest on energies at 0 K in r²SCAN, by our DFT code, of the elements, the host and any competing phases, each relaxed within its symmetry and searched for lower magnetic states in small cells. Those phases were picked from lists of known and predicted crystals by earlier calculations and learned potentials' estimates, so one may have been missed. Unmeasured cells that seem to be only the host with a little of the guest weren't counted.", "The formation energy depends only on the difference between the two chemical potentials, and other pairs may give the same."], "on HSE06": ["Our DFT code then relaxed the perfect cell and nine of the defect's structures in HSE06, on the same lattice. The perfect cell's atoms moved by up to 0.01 Å, which gained 0.02 eV, and the defect's structures were given the same moves beforehand. The valence-band top and the gap of 3.73 eV are HSE06's by our DFT code for the crystal's own cell, whose atoms were relaxed likewise, but on a k-mesh and with its symmetry kept. That widened the gap by 0.02 eV.", "At each structure's end our DFT code searched for a lower electronic state, with the net spin free. The atoms were held in that search, so it can miss a state that is lower only once they have moved. For the states that count it found none more than 0.03 eV lower.", "With r²SCAN, VASP also relaxed the states that are stable or nearly so in a larger supercell, of 144 atoms whose images lie 12.4 Å apart, and corrected them likewise. That changed their energies by −0.10 eV at +4, −0.32 eV at +3, −0.18 eV at +2, +0.16 eV at +1 and +0.31 eV at 0. HSE06 wasn't run in that cell, and its energies at those charges are given the same changes. A still larger cell might move a level by up to as much again, either way. Any other charge takes the change of the nearest one that was repeated without a trapped carrier. Where its own hole is spread and not trapped, that state takes the change of the one without it.", "As the Fermi level rises through the gap, the defect's charge goes from +4 to +3, then +2, then 0. (+4/+3) lies 0.07 eV above the valence-band top and 3.66 eV below the conduction-band bottom. (+3/+2) lies 0.43 eV above the valence-band top and 3.30 eV below the conduction-band bottom. (+2/0) lies 0.84 eV above the valence-band top and 2.89 eV below the conduction-band bottom. It takes more than one electron at once, but there the charge +1 lies 0.07 eV higher, so near that a negative U isn't shown. No negative state was found to be stable in the gap (though the crossing (0/−1) lies only 0.44 eV inside the conduction band).", "Counting from the valence-band top, the study from r²SCAN's energies, in HSE06's gap of 3.71 eV on r²SCAN's structure, has (+3/+2) at 0.57 eV; (+2/+1) at 0.79 eV; (+1/0) at 0.93 eV.", "At a charge of 0, it has 4 Al at 2.42 to 2.63 Å and 2 Y at 3.15 to 3.43 Å, where N had 4 Al at 2.00 to 2.07 Å and 1 Y at 3.16 Å, and one Al atom has moved 1.0 Å away from the defect's site. At a charge of +2, it has 1 N at 1.89 Å, where N had 4 Al at 2.00 to 2.07 Å (of which 4 Al are now 2.42 to 2.84 Å away), and one N atom has moved 1.2 Å towards the defect's site. At a charge of +4, it has 2 N at 2.00 Å, where N had 4 Al at 2.00 to 2.07 Å (of which 4 Al are now 2.56 to 3.28 Å away), and lies 1.3 Å off the site, and one Al atom has moved 1.6 Å away from the defect's site.", "The defect's own relaxation in HSE06 gained 0.02 eV at +4, 0.03 eV at +3, 0.02 eV at +2, 0.01 eV at +1, 0.02 eV at 0, 0.01 eV at −1 and 0.03 eV at −2.", "The following capture's numbers are only for information, and aren't settled, since one of its two states isn't counted as stable. At a charge of +2 the defect can capture an electron from the conduction-band bottom, which frees 2.82 eV. Of that relaxation, 0.18 eV is the correction for the cell's size, mostly for the ions' polarisation beyond it. The motion and its forces are only those within the cell. An atom moves by 1.5 Å or more, even to the nearest copy of the final structure. Any error in HSE06's gap passes into these energies. So this capture's relaxation probably includes a step from one well to another, which one pair of parabolas doesn't describe, and no phonon energy, Huang–Rhys factor, barrier or width is given. This capture is at the level (+2/+1), 0.91 eV above the valence-band top and 2.82 eV below the conduction-band bottom. That isn't among the levels above, since the state at a charge of +1 misses being stable by 0.07 eV where it comes nearest. In that state, with one unpaired electron and 42% of the atoms' spin on one As, it has 4 Al at 2.49 to 2.76 Å and 3 Y at 3.24 to 3.53 Å, where N had 4 Al at 2.00 to 2.07 Å and 1 Y at 3.16 Å, and 2 Al atoms have moved 0.9 to 1.0 Å away from the defect's site.", "That near the valence-band top, and at so high a charge, (+4/+3) may not lie in the gap at all, given the error of the correction for the cell's size. The search stops at a charge of +4, though the defect may have more electrons to lose. So a level may be missing where the Fermi level is low.", "In the study in r²SCAN, the last hole at a charge of +4 is bound hardly more deeply, if at all, than one that traps itself in the perfect crystal, which gains perhaps 0.18 eV with its self-interaction avoided. So it may belong or pass to the host, and that charge may not be stable. HSE06 often makes so wide a gap too narrow, by a few tenths of an eV or, in the widest, by over 2 eV, so levels may lie further from one edge or both than is given, and one just inside the true gap may be missed."], "on DD-RSH-CAM": ["Our DFT code then relaxed the perfect cell and nine of the defect's structures in DD-RSH-CAM, on the same lattice. The perfect cell's atoms moved by up to 0.01 Å, which gained 0.03 eV, and the defect's structures were given the same moves beforehand. The valence-band top and the gap of 4.26 eV are DD-RSH-CAM's by our DFT code for the crystal's own cell, whose atoms were relaxed likewise, but on a k-mesh and with its symmetry kept. That widened the gap by 0.04 eV. DD-RSH-CAM's share of exact exchange falls from 100% at short range to 20% at long range, which is the inverse of the crystal's electronic permittivity, and is half way between at 0.3 Å.", "At each structure's end our DFT code searched for a lower electronic state, with the net spin free. The atoms were held in that search, so it can miss a state that is lower only once they have moved. For the states that count it found none more than 0.03 eV lower.", "With r²SCAN, VASP also relaxed the states that are stable or nearly so in a larger supercell, of 144 atoms whose images lie 12.4 Å apart, and corrected them likewise. That changed their energies by −0.10 eV at +4, −0.32 eV at +3, −0.18 eV at +2, +0.16 eV at +1 and +0.31 eV at 0. DD-RSH-CAM wasn't run in that cell, and its energies at those charges are given the same changes. A still larger cell might move a level by up to as much again, either way. Any other charge takes the change of the nearest one that was repeated without a trapped carrier. Where its own hole is spread and not trapped, that state takes the change of the one without it.", "As the Fermi level rises through the gap, the defect's charge goes from +4 to +3, then +2, then 0. (+4/+3) lies 0.49 eV above the valence-band top and 3.77 eV below the conduction-band bottom. (+3/+2) lies 0.87 eV above the valence-band top and 3.39 eV below the conduction-band bottom. (+2/0) lies 1.22 eV above the valence-band top and 3.04 eV below the conduction-band bottom. It takes more than one electron at once, but there the charge +1 lies 0.01 eV higher, so near that a negative U isn't shown. No negative state was found to be stable in the gap (though the crossing (0/−1) lies only 0.37 eV inside the conduction band).", "Counting from the valence-band top, the study from r²SCAN's energies, in HSE06's gap of 3.7 eV, has (+3/+2) at 0.57 eV; (+2/+1) at 0.79 eV; (+1/0) at 0.93 eV. That puts (+3/+2) 3.14 eV, (+2/+1) 2.92 eV and (+1/0) 2.78 eV below HSE06's conduction-band bottom.", "At a charge of 0, it has 4 Al at 2.43 to 2.67 Å and 2 Y at 3.16 to 3.44 Å, where N had 4 Al at 2.00 to 2.07 Å and 1 Y at 3.16 Å, and 2 Al atoms have moved 0.8 to 1.1 Å away from the defect's site. At a charge of +2, it has 1 N at 1.89 Å, where N had 4 Al at 2.00 to 2.07 Å (of which 4 Al are now 2.43 to 2.84 Å away), and one N atom has moved 1.2 Å towards the defect's site. At a charge of +4, it has 2 N at 2.00 Å, where N had 4 Al at 2.00 to 2.07 Å (of which 4 Al are now 2.56 to 3.29 Å away), and lies 1.3 Å off the site, and one Al atom has moved 1.6 Å away from the defect's site.", "The defect's own relaxation in DD-RSH-CAM gained 0.04 eV at +4, 0.05 eV at +3, 0.04 eV at +2, 0.06 eV at +1, 0.05 eV at 0, 0.04 eV at −1 and 0.07 eV at −2.", "The following capture's numbers are only for information, and aren't settled, since one of its two states isn't counted as stable. At a charge of +2 the defect can capture an electron from the conduction-band bottom, which frees 3.04 eV. Of that relaxation, 0.18 eV is the correction for the cell's size, mostly for the ions' polarisation beyond it. The motion and its forces are only those within the cell. An atom moves by 1.5 Å or more, even to the nearest copy of the final structure. Any error in DD-RSH-CAM's gap passes into these energies. So this capture's relaxation probably includes a step from one well to another, which one pair of parabolas doesn't describe, and no phonon energy, Huang–Rhys factor, barrier or width is given. This capture is at the level (+2/+1), 1.22 eV above the valence-band top and 3.04 eV below the conduction-band bottom. That isn't among the levels above, since the state at a charge of +1 misses being stable by 0.01 eV where it comes nearest. In that state, with one unpaired electron and 61% of the atoms' spin on one As and one N, it has 4 Al at 2.49 to 2.78 Å and 3 Y at 3.24 to 3.54 Å, where N had 4 Al at 2.00 to 2.07 Å and 1 Y at 3.16 Å, and 2 Al atoms have moved 0.9 to 1.0 Å away from the defect's site.", "The search stops at a charge of +4, though the defect may have more electrons to lose. So a level may be missing where the Fermi level is low.", "In the study in r²SCAN, the last hole at a charge of +4 is bound hardly more deeply, if at all, than one that traps itself in the perfect crystal, which gains perhaps 0.18 eV with its self-interaction avoided. So it may belong or pass to the host, and that charge may not be stable."]}, "run_times": ["HSE06 single point, with a search for lower states, in our DFT code, 2 runs (72 atoms): 175 to 726 s each on 8 vCPUs (AMD EPYC, Intel Xeon).", "HSE06 relaxation, with a search for lower states, in our DFT code, 10 runs (72 atoms): 117 to 1,485 s each on 8 vCPUs (AMD EPYC, Intel Xeon).", "HSE06 band edges of the host in our DFT code (8 atoms): 15 s on 16 vCPUs (AMD EPYC).", "HSE06 relaxation of the host's own cell in our DFT code (8 atoms): 34 s on 8 vCPUs (AMD EPYC).", "HSE06 band edges of the host in our DFT code (8 atoms): 35 s on 8 vCPUs (Intel Xeon).", "DD-RSH-CAM single point, with a search for lower states, in our DFT code, 2 runs (72 atoms): 261 to 557 s each on 8 vCPUs (AMD EPYC, Intel Xeon).", "DD-RSH-CAM relaxation, with a search for lower states, in our DFT code, 10 runs (72 atoms): 179 to 2,923 s each on 8 vCPUs (AMD EPYC, Intel Xeon).", "DD-RSH-CAM band edges of the host in our DFT code (8 atoms): 25 s on 16 vCPUs (AMD EPYC).", "DD-RSH-CAM relaxation of the host's own cell in our DFT code (8 atoms): 42 s on 8 vCPUs (AMD EPYC).", "DD-RSH-CAM band edges of the host in our DFT code (8 atoms): 39 s on 8 vCPUs (AMD EPYC).", "HSE06 single point of a reference in our DFT code, 2 runs (2 atoms): 8 to 65 s each on 8 vCPUs (AMD EPYC).", "r²SCAN single point, with a search for lower states, in our DFT code, 5 runs (72 atoms): 29 to 109 s each on 8 vCPUs (AMD EPYC, Intel Xeon).", "r²SCAN single point of a reference in our DFT code, 2 runs (2 atoms): 3 to 7 s each on 8 vCPUs (AMD EPYC).", "G₀W₀ of the host in our DFT code (8 atoms): 34 s on 16 vCPUs (Intel Xeon).", "G₀W₀ of a doped supercell in our DFT code, 2 runs (72 atoms): 46 s each on 16 vCPUs (AMD EPYC)."]}